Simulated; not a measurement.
{"formula": "ZnIn2Te4", "space_group": "P-42m", "property": "Pockels effect", "method": {"name": "r²SCAN perturbation theory for χ⁽²⁾, the Raman tensors and the Born charges, and r²SCAN+rVV10 finite displacements for the vibrations at Γ, in a clamped cell at 0 K and at low optical frequency", "program": "The DFT code, with our own scripts for combining those by Veithen, Gonze and Ghosez's formula", "known_error": "In our tests on three crystals whose gaps in r²SCAN are under 1.5 eV, CdSe's r was 0.9 times the measured one, GaAs's 1.4 times, and CuCl's had the wrong sign."}, "notes": ["r is in Voigt's notation, with x, y and z along a, b and c. Symmetry gives the entries that aren't listed, and all change sign in the inverted crystal.", "Each largest value is over all polarisations of the light and directions of the field. The field's sense, which isn't given, is the one that makes r positive, and its parts' signs follow that.", "A field E changes the refractive index n by −n³rE/2.", "The values leave out spin–orbit coupling.", "The remaining notes are on the crystal's structure and ground state.", "Without spin–orbit coupling, a narrow gap in r²SCAN+rVV10 of a compound of Sb, Te, Hg or Tl can be too wide as well as too narrow.", "With spin–orbit coupling a gap in r²SCAN+rVV10 is usually too narrow, so it needn't be nearer the real one than the gap without."], "structure": {"cell": {"a": 6.19, "c": 6.115}, "sites": [["Zn", "1a", 0, 0, 0], ["In", "2f", 0.5, 0, 0.5], ["Te", "4n", 0.2647, 0.2647, 0.2139]], "relaxed_in": "r²SCAN+rVV10", "starting_structure": "a calculated one from the Alexandria database"}, "values": {"largest_r_pm_per_V": 6.66, "largest_n3r_pm_per_V": 174, "largest_n3r_over_the_permittivity_along_the_field_pm_per_V": 14.6, "of_the_largest_r": {"light_polarised": "at θ = 51° from z and φ = 45° from x", "field": "at θ = 64° from z and φ = 45° from x", "electrons_part_pm_per_V": 5.9, "ions_part_pm_per_V": 0.76, "clamped_permittivity_along_the_field": 11.9, "vibrations_that_give_most": [{"frequency_cm-1": 64, "part_pm_per_V": 1.33, "kinetic_energy": "65% on Te and 35% on In"}, {"frequency_cm-1": 153, "part_pm_per_V": -1.14, "kinetic_energy": "50% on Te and 50% on In"}, {"frequency_cm-1": 48, "part_pm_per_V": 0.5, "kinetic_energy": "55% on Te, 26% on In and 19% on Zn"}]}, "r_pm_per_V": {"r41": -6.1, "r63": -4.92}, "electrons_parts_pm_per_V": {"r41": -5.15, "r63": -5.21}, "ions_parts_pm_per_V": {"r41": -0.95, "r63": 0.29}, "refractive_indices_for_light_polarised": {"across c": 2.961, "along c": 2.98}}, "ground_state": {"method": "r²SCAN+rVV10", "program": "dft", "energy_above_hull_meV_per_atom": 0, "magnetic_order": "none"}, "notes_on_the_results": {"notes": ["The electrons' response keeps r²SCAN's own gap, which is about 1.2 eV on its k-mesh, though a mesh can miss the band edges. The cell is clamped, as above its acoustic resonances, so the part that a piezoelectric strain adds is left out.", "The product n³r is largest for about the same light and field as r.", "The ratio of n³r to the clamped permittivity along the field is largest for about the same light and field as r."]}, "run_times": {"this_property": ["r²SCAN DFPT Raman tensors and χ⁽²⁾ with their ground state (7 atoms, 4×4×4 k-mesh, 7×7×7 k-mesh for the density and further k-points of its own for the field's response): 3.4 min on 16 vCPUs (AMD EPYC).", "r²SCAN+rVV10 finite-difference Γ-point phonons with their ground state (7 atoms, 5×5×5 k-mesh): 54 s on 16 vCPUs (Intel Xeon).", "r²SCAN DFPT permittivity and Born charges with their ground state (7 atoms, 5×5×5 k-mesh, 7×7×7 k-mesh for the density and further k-points of its own for the field's response): 21 s on 16 vCPUs (AMD EPYC).", "Together these used 75 vCPU-minutes."]}}